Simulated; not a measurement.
{"material": "amorphous SiO₂/largely crystalline HfO₂ with an oxide layer of 75% Nb and 25% Dy", "family": "dipole layers between amorphous silica and largely crystalline hafnia", "design": {"dopant": "Dy", "codopant": "Nb", "share": 75}, "added_cations_1e14_per_cm2": {"Dy": 1.81, "Nb": 5.44}, "method": "Learned potentials made this structure. NEP89 quenched the two films, and PET-MAD relaxed them, and then, with every mass set to 25 u, melted the middle of the stack at 5000 K, held it at 3200 K for 4.5 ps, cooled it to 1400 K in 9 ps and then to 100 K, and relaxed it. r²SCAN in our DFT code at 500 eV (PAW, Γ point, dipole correction) then relaxed it for up to 12 steps, towards 0.12 eV/Å. Atoms tagged 0 stayed where the potentials put them, and those tagged 2 moved as one body. The undoped stacks' and crystalline oxides' values were calculated beforehand in our DFT code, with the same PAW files. A threshold shift is the vacuum step of a blank, which is the same stack with a layer of HfO₂, less this stack's. The learned potential is poor for open 4f shells, so it melted Y in place of Dy, and only the DFT relaxation tells the two apart. There Dy is trivalent, with its 4f electrons held in the core, so their levels are left out of the gap.", "check_against_measurements": "This method missed its check: for six elements, differences between mean shifts were 0.32 V off, where 0.25 was allowed and predicting no change gives 0.44. That supports a large change's direction, and not its size. The other quantities are unchecked. Measured with Dy alone, in other stacks: about −0.25 V from a 1 nm cap, of which an unknown share reached the interface (Van Elshocht et al., Journal of Vacuum Science and Technology B 27, 209, 2009). No measured shift was compared for Nb.", "limits": "There is no silicon channel, gate metal or fixed charge, and the layer was put at the interface by hand. The potentials have no explicit long-range electrostatics. PET-MAD's energies favour large dipoles more than r²SCAN's do, so it probably exaggerates differences between layers. The slab's free faces can set its gap. The melt's height is fixed by an assumed volume for each oxide, which the added thickness mostly repeats.", "note": "This is one small glass. Its step scatters from glass to glass by 0.6 to 1.2 V, depending on the layer, so only the mean of many is a prediction. A state's shares are as our DFT code divides it among the atoms, and another division would give other shares.", "caution": "Some of these results are doubtful; see the notes after them.", "zero_of_the_shifts": "The blank only adds HfO₂ to HfO₂, which should shift nothing, yet its vacuum step lies 0.26 ± 0.05 V from that of the stack with no layer, for an unknown cause. So the zero of these shifts is unsure by about that much, and those from the blank were mostly more negative than the measured ones. This layer's mean shift is negative from the blank and positive from the stack with no layer, so the calculation doesn't show which way it moves a threshold.", "threshold_shift_of_all_cells_V": {"mean": -0.151, "standard_error": 0.07, "cells": 128, "mean_from_the_stack_with_no_layer": 0.113}, "r2SCAN": {"vacuum_step_hafnia_less_silica_eV": -1.248, "slab_gap_eV": 3.325, "highest_filled_state_shares": {"O": 0.94, "Si": 0.0, "Hf": 0.05, "Nb": 0.01, "Dy": 0.0}, "lowest_empty_state_shares": {"O": 0.32, "Si": 0.0, "Hf": 0.04, "Nb": 0.64, "Dy": 0.0}, "threshold_shift_V": -0.277, "largest_force_left_eV_per_angstrom": 0.094, "dopants": {"Dy": {"effective_coordination_number": 3.91, "oxygen_bond_angstrom": 2.172, "share_of_its_oxygens_on_Si": 0.75, "share_of_its_oxygens_on_Hf": 0.25}, "Nb": {"effective_coordination_number": 4.89, "oxygen_bond_angstrom": 1.935, "share_of_its_oxygens_on_Si": 0.21, "share_of_its_oxygens_on_Hf": 0.79}}, "Si_O_Si_bridges": 42, "oxygens_on_one_Si": 12, "O_O_bonds": 0}, "structure_from_the_learned_potentials": {"cell_angstrom": [10.5, 10.5, 30.0], "elements": "O Si Si O O O Si O O O O Si O Si Si O Si Si O O O Si Si O O O O O O O O O Si O O O Si Si O O O Si O O O O Si O Si O Si O O O O Si O O Si Si O O Si Si O O Si O Si O O O Hf O O Hf O O Hf O O O Hf Hf Hf O O Hf O O Hf O O Hf O O O Hf O O O O O O Hf Hf O O O O O O O O O O O Hf Hf O O O O O O Hf Hf O O Hf O O Hf Hf Hf O O O O Hf O Hf Hf Hf O Nb Nb Nb Dy O O O O Dy O O Nb O Nb O O O O Nb O O O O O O", "tags": "11011110011110101111101110110111100101000000001100000110011111001001000012212211222112212211122211111112211121121222122111212212221122222111122111111111111111111111111111", "positions_angstrom": [[1.415, 2.479, 9.83], [2.012, 8.356, 9.501], [0.545, 3.571, 8.955], [0.062, 2.415, 12.305], [0.076, 4.333, 10.34], [7.857, 2.624, 12.122], [3.115, 3.1, 16.252], [4.433, 6.752, 5.368], [5.133, 9.379, 5.864], [9.453, 0.975, 10.581], [4.836, 5.49, 9.613], [8.463, 6.622, 11.377], [8.797, 0.433, 13.026], [8.955, 9.348, 7.005], [6.082, 8.144, 12.566], [5.259, 4.156, 5.424], [0.65, 7.86, 12.046], [7.662, 10.393, 14.068], [5.068, 9.111, 11.76], [5.033, 0.834, 10.459], [8.24, 5.178, 12.072], [8.358, 6.497, 8.258], [4.067, 10.179, 11.092], [5.785, 4.154, 12.579], [3.116, 8.825, 14.273], [4.256, 7.725, 7.805], [8.826, 6.566, 9.796], [1.849, 6.883, 12.389], [6.817, 6.023, 8.182], [1.843, 0.603, 15.203], [9.645, 7.31, 12.208], [7.043, 7.392, 11.519], [6.199, 0.554, 9.386], [9.848, 2.943, 7.981], [9.446, 10.3, 8.219], [6.442, 0.892, 14.239], [4.066, 5.213, 5.802], [1.02, 3.276, 11.269], [5.896, 3.523, 7.834], [5.955, 1.586, 5.909], [10.474, 4.151, 5.691], [6.244, 3.152, 6.288], [1.408, 8.662, 8.042], [2.59, 8.597, 5.801], [10.284, 9.016, 6.079], [8.441, 7.936, 7.578], [7.147, 4.046, 11.714], [2.242, 3.882, 12.05], [6.064, 0.06, 6.522], [7.864, 3.404, 6.102], [1.165, 8.214, 6.508], [2.559, 4.74, 5.354], [1.379, 4.453, 7.858], [7.424, 1.593, 8.998], [3.139, 0.394, 12.224], [1.242, 4.994, 6.306], [0.971, 6.608, 6.337], [2.619, 6.819, 9.492], [9.16, 1.636, 12.031], [8.547, 0.435, 9.393], [7.312, 9.915, 9.866], [6.949, 4.101, 10.114], [9.262, 3.897, 6.766], [3.867, 6.323, 8.595], [3.14, 9.434, 9.988], [5.434, 0.229, 8.022], [4.122, 8.143, 6.207], [0.778, 8.415, 10.52], [6.134, 4.733, 8.896], [9.126, 5.378, 7.408], [7.634, 10.082, 6.365], [3.843, 5.244, 7.401], [4.412, 7.592, 15.284], [5.599, 7.576, 22.829], [5.598, 10.3, 22.635], [0.328, 2.142, 19.36], [9.098, 7.576, 22.827], [7.35, 5.09, 24.59], [0.5, 7.324, 19.085], [5.529, 3.028, 19.003], [9.101, 10.299, 22.636], [0.348, 2.649, 24.64], [9.098, 3.797, 24.217], [9.116, 4.766, 20.49], [7.399, 2.119, 19.288], [3.847, 5.09, 24.59], [9.096, 2.325, 22.827], [1.798, 0.044, 17.217], [3.848, 7.898, 24.642], [7.348, 2.648, 24.646], [9.229, 9.89, 20.613], [2.161, 0.793, 19.146], [6.47, 3.924, 16.19], [9.1, 9.046, 24.219], [0.349, 7.898, 24.642], [0.349, 10.341, 24.593], [4.75, 9.442, 16.208], [2.17, 4.812, 20.539], [5.096, 7.107, 13.359], [1.832, 8.904, 18.605], [7.306, 6.24, 20.949], [9.341, 8.677, 18.836], [9.164, 6.171, 19.018], [0.347, 5.091, 24.59], [2.099, 3.796, 24.217], [7.541, 7.474, 19.222], [9.096, 3.221, 18.985], [7.544, 8.806, 17.305], [7.348, 10.339, 24.593], [0.738, 6.787, 16.936], [7.452, 8.868, 20.7], [9.1, 5.05, 22.633], [3.869, 0.967, 20.981], [2.099, 10.299, 22.635], [5.599, 5.05, 22.634], [5.599, 2.325, 22.83], [7.199, 0.937, 20.901], [5.599, 3.797, 24.217], [7.348, 6.461, 23.117], [3.007, 6.092, 14.929], [0.336, 3.674, 20.754], [3.9, 3.533, 20.749], [2.099, 2.325, 22.828], [0.29, 0.894, 20.968], [3.848, 2.649, 24.643], [3.848, 1.21, 23.118], [5.591, 4.81, 20.544], [7.349, 7.898, 24.644], [2.098, 5.05, 22.634], [2.099, 9.046, 24.218], [1.695, 3.949, 16.286], [0.426, 8.76, 20.77], [0.348, 6.46, 23.116], [5.599, 9.047, 24.219], [0.347, 1.21, 23.117], [2.098, 7.577, 22.826], [3.848, 10.34, 24.594], [3.814, 8.846, 20.874], [3.91, 5.992, 20.972], [2.157, 9.803, 20.545], [8.521, 10.317, 15.454], [7.348, 1.211, 23.119], [3.848, 6.461, 23.116], [5.478, 9.819, 20.615], [7.09, 0.934, 17.491], [2.213, 5.768, 16.773], [3.79, 2.145, 19.386], [5.589, 5.291, 17.012], [3.375, 5.481, 12.804], [0.203, 1.179, 17.44], [5.014, 0.433, 18.921], [6.254, 5.77, 18.723], [7.338, 3.692, 20.704], [5.865, 2.868, 14.359], [9.028, 0.657, 19.067], [3.262, 1.752, 17.167], [2.124, 10.16, 13.671], [6.114, 6.597, 15.829], [5.964, 9.882, 17.514], [1.996, 5.849, 18.819], [0.664, 9.229, 12.99], [3.912, 6.776, 17.109], [0.192, 9.343, 16.601], [9.18, 10.111, 17.204], [5.72, 8.548, 18.929], [7.025, 8.948, 13.627], [3.925, 4.268, 17.154], [0.465, 6.186, 20.9], [2.14, 3.192, 19.127], [3.794, 3.031, 14.807]]}, "structure_after_r2SCAN": {"cell_angstrom": [10.5, 10.5, 30.0], "elements": "O Si Si O O O Si O O O O Si O Si Si O Si Si O O O Si Si O O O O O O O O O Si O O O Si Si O O O Si O O O O Si O Si O Si O O O O Si O O Si Si O O Si Si O O Si O Si O O O Hf O O Hf O O Hf O O O Hf Hf Hf O O Hf O O Hf O O Hf O O O Hf O O O O O O Hf Hf O O O O O O O O O O O Hf Hf O O O O O O Hf Hf O O Hf O O Hf Hf Hf O O O O Hf O Hf Hf Hf O Nb Nb Nb Dy O O O O Dy O O Nb O Nb O O O O Nb O O O O O O", "tags": "11011110011110101111101110110111100101000000001100000110011111001001000012212211222112212211122211111112211121121222122111212212221122222111122111111111111111111111111111", "positions_angstrom": [[1.409, 2.474, 9.83], [2.039, 8.344, 9.497], [0.545, 3.571, 8.955], [0.055, 2.471, 12.288], [0.122, 4.364, 10.337], [7.836, 2.571, 12.167], [3.47, 2.801, 16.341], [4.433, 6.752, 5.368], [5.133, 9.379, 5.864], [9.435, 0.935, 10.618], [4.841, 5.496, 9.617], [8.583, 6.555, 11.368], [8.95, 0.444, 13.113], [8.955, 9.348, 7.005], [6.25, 8.109, 12.593], [5.259, 4.156, 5.424], [0.79, 7.779, 12.078], [7.918, 10.286, 14.194], [5.186, 9.031, 11.791], [5.066, 0.763, 10.498], [8.283, 5.114, 12.044], [8.358, 6.497, 8.258], [4.146, 10.066, 11.127], [5.801, 4.127, 12.567], [3.298, 8.623, 14.394], [4.256, 7.725, 7.805], [8.886, 6.537, 9.777], [2.051, 6.85, 12.354], [6.817, 6.023, 8.182], [2.104, 0.442, 15.3], [9.816, 7.14, 12.206], [7.21, 7.396, 11.524], [6.207, 0.517, 9.389], [9.848, 2.943, 7.981], [9.446, 10.3, 8.219], [6.732, 0.78, 14.539], [4.066, 5.213, 5.802], [1.048, 3.292, 11.263], [5.896, 3.523, 7.834], [5.955, 1.586, 5.909], [10.474, 4.151, 5.691], [6.244, 3.152, 6.288], [1.408, 8.662, 8.042], [2.59, 8.597, 5.801], [10.284, 9.016, 6.079], [8.441, 7.936, 7.578], [7.159, 4.014, 11.699], [2.294, 3.863, 12.04], [6.064, 0.06, 6.522], [7.864, 3.404, 6.102], [1.165, 8.214, 6.508], [2.559, 4.74, 5.354], [1.379, 4.453, 7.858], [7.424, 1.576, 9.038], [3.219, 0.211, 12.299], [1.242, 4.994, 6.306], [0.971, 6.608, 6.337], [2.595, 6.792, 9.458], [9.193, 1.627, 12.062], [8.55, 0.412, 9.407], [7.322, 9.867, 9.831], [6.948, 4.079, 10.105], [9.262, 3.897, 6.766], [3.867, 6.323, 8.595], [3.236, 9.348, 9.992], [5.434, 0.229, 8.022], [4.122, 8.143, 6.207], [0.861, 8.43, 10.582], [6.134, 4.733, 8.896], [9.126, 5.378, 7.408], [7.634, 10.082, 6.365], [3.843, 5.244, 7.401], [4.658, 7.383, 15.329], [5.99, 7.224, 22.903], [5.988, 9.948, 22.71], [0.723, 1.823, 19.451], [9.489, 7.224, 22.902], [7.741, 4.738, 24.664], [0.868, 6.997, 19.157], [5.909, 2.695, 19.068], [9.492, 9.947, 22.71], [0.738, 2.297, 24.714], [9.489, 3.445, 24.291], [9.499, 4.434, 20.565], [7.79, 1.791, 19.376], [4.238, 4.738, 24.665], [9.487, 1.973, 22.902], [2.171, -0.236, 17.29], [4.238, 7.546, 24.716], [7.739, 2.296, 24.72], [9.605, 9.556, 20.682], [2.55, 0.48, 19.229], [6.728, 3.773, 16.151], [9.49, 8.694, 24.293], [0.74, 7.546, 24.716], [0.74, 9.989, 24.667], [5.031, 9.182, 16.307], [2.553, 4.495, 20.603], [5.318, 7.034, 13.393], [2.177, 8.602, 18.674], [7.683, 5.9, 21.012], [9.707, 8.361, 18.89], [9.541, 5.852, 19.105], [0.738, 4.739, 24.665], [2.49, 3.444, 24.291], [7.912, 7.154, 19.288], [9.481, 2.899, 19.074], [7.907, 8.503, 17.34], [7.739, 9.987, 24.667], [1.048, 6.47, 17.014], [7.836, 8.525, 20.776], [9.491, 4.698, 22.707], [4.261, 0.635, 21.055], [2.49, 9.947, 22.71], [5.99, 4.698, 22.708], [5.99, 1.973, 22.904], [7.596, 0.596, 20.977], [5.99, 3.445, 24.291], [7.739, 6.109, 23.191], [3.286, 5.833, 14.942], [0.722, 3.34, 20.842], [4.286, 3.2, 20.837], [2.49, 1.973, 22.902], [0.681, 0.546, 21.039], [4.239, 2.297, 24.717], [4.239, 0.858, 23.193], [5.977, 4.478, 20.606], [7.74, 7.546, 24.718], [2.488, 4.698, 22.708], [2.489, 8.694, 24.292], [2.031, 3.624, 16.365], [0.793, 8.415, 20.847], [0.738, 6.108, 23.19], [5.99, 8.695, 24.293], [0.738, 0.858, 23.192], [2.489, 7.225, 22.9], [4.239, 9.988, 24.668], [4.186, 8.519, 20.932], [4.301, 5.656, 21.036], [2.524, 9.474, 20.614], [8.875, 10.049, 15.496], [7.738, 0.859, 23.193], [4.239, 6.109, 23.19], [5.851, 9.479, 20.683], [7.473, 0.614, 17.582], [2.516, 5.453, 16.81], [4.179, 1.823, 19.465], [5.882, 5.11, 17.047], [3.553, 5.401, 12.756], [0.59, 0.882, 17.539], [5.385, 0.105, 18.989], [6.612, 5.466, 18.767], [7.718, 3.357, 20.782], [6.133, 2.75, 14.323], [9.406, 0.332, 19.138], [3.642, 1.467, 17.273], [2.291, 9.957, 13.788], [6.389, 6.452, 15.888], [6.323, 9.591, 17.566], [2.356, 5.538, 18.874], [0.785, 9.065, 13.13], [4.198, 6.496, 17.137], [0.551, 9.066, 16.645], [9.528, 9.795, 17.265], [6.109, 8.244, 18.98], [7.206, 8.915, 13.641], [4.247, 4.011, 17.214], [0.85, 5.845, 20.976], [2.525, 2.885, 19.208], [4.112, 2.71, 14.888]]}, "notes_on_the_results": {"known_limit": "Where our DFT code holds a lanthanide's 4f shell in the core, it uses pslibrary's PAW files with an added f projector. That projector was set by agreement with VASP, so a repeat in VASP isn't wholly independent. "}, "run_times": ["melt and quench of 2 cells with the learned potential PET-MAD, 64 runs (170 atoms): 2,602 to 6,623 s each on 4 vCPUs (AMD EPYC, Intel Xeon).", "r²SCAN relaxation in our DFT code, 128 runs (170 atoms): 112 to 731 s each on 16 vCPUs (AMD EPYC, Intel Xeon).", "HSE06 single point in our DFT code, 4 runs (170 atoms): 587 to 910 s each on 16 vCPUs (AMD EPYC, Intel Xeon)."]}